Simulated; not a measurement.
{"formula": "Ba2GeP2", "space_group": "P2_1/c", "property": "self-trapping of a carrier as a small polaron", "of": {"carrier": "hole"}, "method": {"name": "r²SCAN+rVV10 supercell at one k-point, searched from several distortions in PBEsol, with the carrier's self-interaction avoided by taking its energy from an orbital of the distorted, neutral cell and its forces from a run with a twentieth of it, and corrected for the cell's size", "program": "VASP 6.6.1, with our DFT code for the permittivities, and pydefect 0.10.1 for the correction", "known_error": "In 34 cases in oxides and halides, of which only three were free holes, it agreed with measurement on whether a carrier traps itself."}, "notes": ["Only a few of the crystal's bonds and sites were distorted, so a trap elsewhere isn't ruled out."], "caution": "Some of these results are doubtful; see the notes after them.", "values": {"trapping_energy_eV": 0.0}, "structure": {"cell": {"a": 8.561, "b": 9.536, "c": 7.493, "beta": 105.97}, "sites": [["Ba", "4e", 0.0077, 0.1427, 0.2611], ["Ba", "4e", 0.4805, 0.6628, 0.0993], ["Ge", "4e", 0.357, 0.0296, 0.9737], ["P", "4e", 0.2369, 0.5988, 0.6582], ["P", "4e", 0.2446, 0.096, 0.6726]], "relaxed_in": "r²SCAN+rVV10", "starting_structure": "a calculated one from the Materials Project"}, "ground_state": {"method": "r²SCAN+rVV10", "program": "our DFT code", "energy_above_hull_meV_per_atom": 0, "magnetic_order": "none"}, "notes_on_the_results": {"notes": ["The supercell has 60 atoms, and its images lie 9.5 Å apart. In that cell, at one mean-value k-point, away from Γ, VASP relaxed five starting distortions with PBEsol, and then with r²SCAN+rVV10 the lowest that stayed localised and the likeliest that didn't. In r²SCAN+rVV10, at that k-point, the undistorted cell's highest filled orbital is 53% on P, 25% on Ge and 22% on Ba, counting only what lies within spheres about the atoms.", "No self-trapped hole was found. Held on and around one Ge (one with 1 Ge and 2 P neighbours), it costs 0.08 eV more than a free hole at the valence-band top, and is on the verge of spreading out. So the trapping energy is given as 0, though that cost is within this method's error. A large polaron, wider than the cell, isn't ruled out.", "A starting distortion around a single atom was calculated for Ge and P, and for no other element. A lower state may have been missed, since the starting structures covered none of the two sites of Ba.", "The remaining notes are on the crystal's structure and ground state.", "At its size, the gap in r²SCAN+rVV10 is typically 20 to 40% too narrow, by our tests, and can be under half the real one."]}, "run_times": {"this_property": ["Our DFT code, r²SCAN single point (20 atoms, 20 k-points): 18 s on 4 vCPUs (AMD EPYC).", "Our DFT code, r²SCAN single point (20 atoms, 72 k-points): 11 s on 16 vCPUs (AMD EPYC).", "Our DFT code, r²SCAN single point with band energies, 4 runs (20 atoms, 40 k-points): from 14 s (bands at 48 k-points) to 28 s (bands at 103 k-points) on 16 vCPUs (AMD EPYC), summing to 83 s.", "Our DFT code, r²SCAN DFPT Γ-point phonons, permittivity and Born charges with their ground state (20 atoms, 40 k-points, further k-points of its own for the field's response): 3.3 min on 16 vCPUs (Intel Xeon).", "pydefect, finite-size charge corrections, 5 runs: 2 to 8 s each on 4 vCPUs (AMD EPYC), summing to 21 s."]}}